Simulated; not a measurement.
{"formula": "Fe3Al", "space_group": "Fm-3m", "property": "relaxed structure and ground state", "method": {"name": "AM05", "program": "VASP 6.6.1", "in_general": "The crystal is relaxed with density functional theory in VASP, a plane-wave PAW code, using AM05, a GGA functional, with spin. DFT starts from a learned potential's guess (PET-MAD or PET-OMat) where that lies near the starting structure, and from the starting structure too where the guess goes far. A few collinear magnetic orders are tried wherever a moment survives, and the relaxation keeps the starting symmetry unless such an order lowers it. All this is at 0 K, for perfectly ordered crystals, without zero-point energy, spin–orbit coupling, a Hubbard U or long-range dispersion forces. VASP gives the energies, forces and stresses, and our own optimiser moves the atoms and the cell, with the stress corrected for the finite cutoff."}, "structure": {"cell": {"a": 5.658}, "sites": [["Fe", "4a", 0, 0, 0], ["Fe", "8c", 0.25, 0.25, 0.25], ["Al", "4b", 0.5, 0.5, 0.5]], "relaxed_in": "AM05", "starting_structure": "a calculated one from the Materials Project", "before_relaxation": {"space_group": "Fm-3m", "cell": {"a": 5.774}, "sites": [["Fe", "4a", 0, 0, 0], ["Fe", "8c", 0.25, 0.25, 0.25], ["Al", "4b", 0.5, 0.5, 0.5]]}}, "values": {"volume_Å3_per_atom": 11.32, "density_g_per_cm3": 7.13, "formation_energy_eV_per_atom": -0.158, "band_gap_eV": 0.0, "magnetic_order": "ferromagnetic", "net_spin_moment_μB_per_formula_unit": 5.78, "largest_atomic_spin_moment_μB": 2.35}, "notes_on_the_results": {"notes": ["Relaxed Fe₃Al: space group Fm-3m, 4 atoms in the primitive cell, 11.32 Å³ per atom, 7.13 g/cm³", "Neighbours: Fe1 has 8 Fe at 2.45 Å and 6 Al at 2.83 Å. Fe2 has 4 Al at 2.45 Å and 10 Fe (4 at 2.45 and 6 at 2.83 Å). Al has 14 Fe (8 at 2.45 and 6 at 2.83 Å).", "Formation energy: −0.158 eV per atom, from hcp Fe (space group P6_3/mmc, antiferromagnetic in AM05, unlike the real metal; AM05 puts this form 46 meV per atom lower than bcc Fe) and fcc Al (space group Fm-3m).", "Magnetism: ferromagnetic, with a net moment of 5.78 μB per formula unit (μ₀M = 1.488 T). The moments within atomic spheres, whose radii are about 0.4 of each atom's shortest bond and so grow with it, are Fe1 2.35, Fe2 1.81, Al −0.06 μB.", "This is the lowest state found from 14 collinear starts. On the structure relaxed from parallel spins, rougher runs with fewer k-points give the states these energies in meV per Fe, by the share of pairs that are opposed: parallel, 0; 1/4 of Fe1–Fe2 at 2.45 Å, half of Fe2–Fe2 at 2.83 Å and half of Fe1–Fe1 at 4.00 Å (1.1 to 2.3 μB on Fe), +43; 1/4 of Fe1–Fe2 at 2.45 Å, 1/3 of Fe2–Fe2 at 2.83 Å and half of Fe1–Fe1 at 4.00 Å, +60. With each relaxed and with the full k-points, the best other state lies 35 meV per Fe higher. The list leaves out further states, from +92 up.", "Band gap (AM05): none, so it is a metal. The density of states at the Fermi level, averaged over about 0.1 eV, is 0.76 per eV per atom. Its spin polarisation is 36%, in favour of the minority spin."]}, "run_times": {"this_calculation": ["VASP, AM05 single point, 17 runs: from 14 s (4 atoms, 8×8×8 k-mesh, light settings) to 11 min (4 atoms, 432 k-points, spin-polarised, light settings) on 16 vCPUs, summing to 37 min.", "VASP, AM05 single point, 2 runs (16 atoms, spin-polarised): 4.8 min (128 k-points, light settings) and 9.2 min (280 k-points) on 32 vCPUs (AMD EPYC).", "The learned potential PET-OMat, finite-difference Hessian to precondition DFT's relaxation, 4 runs: from 7 s (4 atoms) to 8 s (16 atoms) on 4 vCPUs (Intel Xeon), summing to 31 s.", "VASP, AM05 relaxation, 4 runs (spin-polarised): from 31 s (4 atoms, 432 k-points, 2 steps) to 6.4 min (8 atoms, 256 k-points, 4 steps) on 16 vCPUs, summing to 13 min.", "VASP, AM05 relaxation (16 atoms, 108 k-points, spin-polarised, 6 steps): 23 min on 32 vCPUs (AMD EPYC).", "VASP, AM05 single point with band energies (4 atoms, 13×13×13 k-mesh, bands at 96 k-points, spin-polarised): 67 s on 16 vCPUs (AMD EPYC).", "Together these used 33 vCPU-hours."]}}